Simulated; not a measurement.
{"formula": "Ca2Ni3CuSb4", "space_group": "P-4m2", "property": "optical response and colour of a metal", "method": {"name": "r²SCAN", "program": "dft", "known_error": "In our tests on 21 metals, its reflectance near 633 nm missed the measured one by 4 percentage points in the median, but by 19 to 28 in copper, TiN and AuAl₂, and in an earlier test by 38 in VN."}, "notes": ["The spectrum is that of independent particles, without local fields or spin–orbit coupling. The free electrons' damping isn't calculated, but taken as 0.1 eV. The transitions between bands are smeared by 0.1 eV, and their lifetimes, which would smooth peaks and dips, are left out.", "A reflectance is a flat surface's at normal incidence, and the colour is that of its mirror reflection in daylight. They and ε are means over polarisations. The film is free-standing and has that mean ε, and the sunlight is AM1.5G. The sphere is far smaller than the wavelength, and a value for a range is a mean over photon energy. The dip is the lowest clear local minimum from 390 to 750 nm, and its place is only rough.", "The lowest plasmon is taken as the first energy at which ε₁ rises through zero with an ε₂ under 2, or under 5 if that zero is sharp. The strongest peak of energy loss can lie far higher. Over 8 eV ε₁ often grazes zero, so the plasmon can be many eV wide, and another zero could have counted. Its energy hasn't been tested against measurement."], "values": {"unscreened_plasma_energy_of_free_electrons_eV": 4.14, "least_unscreened_plasma_energy_over_polarisations_eV": 3.59, "polarisation_of_plasmon_and_onset": "across c", "lowest_plasmon_eV": 14.63, "interband_onset_eV": null, "reflectance_percent": {"450 nm": 41, "550 nm": 29, "633 nm": 38, "650 nm": 41}, "permittivity_at_633_nm": {"ε1": -0.49, "ε2": 7.2}, "dip_in_reflectance": {"wavelength_nm": 550, "reflectance_percent": 29}, "interband_ε2": {"0.5 eV": 61, "0.75 eV": 38, "1 eV": 25, "1.25 eV": 15, "1.5 eV": 10, "2 eV": 7.0, "3 eV": 11, "5 eV": 7.5}, "plasmonic_quality_−ε1/ε2_at_633_nm": 0.07, "colour_CIELAB": {"L*": 64, "a*": 9, "b*": -9, "C*": 13}, "sunlight_absorbed_by_an_opaque_piece_percent": 45, "daylight_through_a_10_nm_film_percent": 49, "width_of_hyperbolic_range_eV": 0.0, "absorption_of_a_small_sphere_in_water_um2_per_um3": {"400 to 700 nm": 19, "700 to 1350 nm": 9.3}, "mean_interband_ε2_from_800_to_2500_nm": 27}, "structure": {"cell": {"a": 4.411, "c": 10.308}, "sites": [["Ca", "2g", 0, 0.5, 0.2404], ["Ni", "1a", 0, 0, 0], ["Ni", "2g", 0, 0.5, 0.6243], ["Cu", "1b", 0.5, 0.5, 0], ["Sb", "1c", 0.5, 0.5, 0.5], ["Sb", "1d", 0, 0, 0.5], ["Sb", "2g", 0, 0.5, 0.8661]], "relaxed_in": "r²SCAN", "starting_structure": "a calculated one from the Alexandria database"}, "ground_state": {"method": "r²SCAN", "program": "dft", "energy_above_hull_meV_per_atom": 45, "magnetic_order": "none"}, "notes_on_the_results": {"notes": ["The free electrons' plasma energy is 4.14 eV (4.4 across c and 3.6 along c). The plasmon is given for light polarised across c, where the crystal conducts best. That polarisation's ε₁ first rises through zero at 2.01 eV, but with an ε₂ of 7.9 that is too damped to count as a plasmon. The lowest zero that is sharp, or has little loss, is the plasmon at 14.63 eV.", "Up to 8 eV, the mean ε₂ of the transitions between bands has a local peak of 12 at 3.9 eV. For light polarised across c, the ε₂ of the transitions between bands is already over 1 at 0.3 eV, the lowest energy that is looked at, so no onset is given. A clear window, in which it stays under 1 just above the plasmon, is looked for only where the plasmon lies under 5 eV.", "At 633 nm, depending on the polarisation, it reflects 40% across c and 34% along c, a contrast of 6 points.", "Between 0.5 and 5 eV, a small sphere of it in water absorbs with its most prominent peak at 1.88 eV, where its cross-section for each volume is 26 μm² per μm³ and ε is −1.2 + 6.4i for the polarisation that absorbs most. By 5 eV that cross-section has risen further, to 61. The sphere's plasmon needs ε₁ near −3.5 and a small ε₂.", "From 4.74 eV to 6.08 eV, ε₁ is negative for one polarisation and positive for another, and that is the widest of several such stretches. But to count as hyperbolic it has to be larger in size than ε₂ in both, and no such range is 0.05 eV wide. Within that stretch it comes nearest at 5.64 eV, where ε is −1.8 + 7.5i across c and 1.9 + 7.4i along c."]}, "run_times": {"this_property": ["r²SCAN single point with independent-particle optics (10 atoms, 294 k-points, 147-point k-mesh for the optics, 161 bands, k·p interpolation between the k-points): 1.9 min on 4 vCPUs (AMD EPYC)."]}}